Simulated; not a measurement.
{"material": "Zr₅Ge₃ on AlGaAs₂(110)", "family": "metallic compounds on III–V and II–VI semiconductors", "design": {"semiconductor": "AlGaAs2", "face": "(110)", "contact": "Zr5Ge3"}, "name": "Zr₅Ge₃ on AlGaAs₂(110)", "semiconductor": "AlGaAs2", "semiconductor_face": "(110)", "contact": "Zr5Ge3", "contact_structure": "Mn₅Si₃ type", "contact_space_group": "P6_3/mcm", "spin": "none, so any magnetic order is left out", "terminating_element": null, "segregated_element": null, "method": "Periodic cells of alternating semiconductor and contact, each with two interfaces and its own orientation of the contact, which takes the strain. The learned potential PET-MAD chose each cell's endings and arrangement. Our DFT code then relaxed all but the semiconductor's middle in r²SCAN (PAW, 480 eV). A barrier joins r²SCAN's Fermi level to the bulk's HSE06 band edges through the electrostatic potential in that middle, with spin–orbit coupling in the valence edge. It and the interface energy are means of the cell's two interfaces. The interface energy is against the bulk semiconductor and the strained contact, whose strain energy is the learned potential's, at the chemical potentials given, which are in the middle of any range that is left free, and against the pure element for any added atoms. That with no reservoir has each cell at the potentials that favour it least, of those that the two crystals allow with the difference between the two mixed elements held as given. A relaxation has settled once its forces are under 0.12 eV/Å and the next step promises under 0.03 eV, or once they are under 0.35 eV/Å and two steps have gained under 0.03 eV.", "check_against_measurements": {"summary": "This method failed its comparison with measurements on such contacts. Against 47 published barriers of cleanly laid contacts on III–V crystals, nearly all pure metals and two on an antimony-covered face, it was 0.30 eV off (root mean square), and 0.19 eV too low on average. The difference between two contacts on one crystal was 0.22 eV off, which is worse than the 0.17 eV of predicting none, though the difference between two semiconductors under one metal did beat that. These compounds, the ordered alloys and interface energies are unchecked. So these values are this method's, and aren't known to be a real contact's.", "properties": {}}, "notes": ["with one cell, the barrier is that of the arrangement found, and another search could give a different one", "arsenic's chemical potential is against its layers as r²SCAN relaxed them, which lie much further apart than in grey arsenic", "every interface is clean and at 0 K; the search lets the outer 3 to 4 Å of each crystal mix, which for a reactive metal can take up most or all of the contact, as that may be only 11 Å thick", "the search is short and can miss the lowest arrangement, and the barriers have no image lowering or band bending", "the k-mesh is shifted to leave out the zone's centre, so states at a band's very edge aren't sampled; a negative barrier means that the Fermi level lies in the band, and its size is rough", "VASP supplied the band edges' small steps from the k-mesh to the true extrema, and the spin–orbit shift", "the two mixed elements' chemical potentials differ as the energies of formation of AlAs and GaAs do, or as nearly as the contact allows", "AlGaAs₂ is an ordered crystal, which stands for the alloy with equal parts", "a parent compound's calculated gap is 0.2 to 0.4 eV too narrow, so this crystal's is probably narrower than the real alloy's"], "caution": "Some of these results are doubtful; see the notes after them.", "electron_barrier_eV": 0.67, "hole_barrier_eV": 1.07, "hse06_band_gap_eV": 1.74, "interface_energy_J_per_m2": 0.25, "interface_energy_with_no_reservoir_J_per_m2": 1.03, "values_are": "means over the cells", "cells_without_a_result": 0, "barrier_standard_error_eV": 0.14, "barrier_standard_error_is": "from the 0.14 eV by which such a contact's cells usually scatter", "chemical_potentials_against_the_elements_eV": {"Al": -0.79, "Ga": -0.45, "As": -0.45, "Zr": -0.71, "Ge": -1.18}, "cells": [{"contact_face": "(10-10)", "contact_strains_percent": [0.9, -0.7], "area_angstrom2": 45.5, "formula": "Al12As28Ga13Ge13Zr26", "electron_barrier_eV": 0.67, "hole_barrier_eV": 1.07, "interface_energy_J_per_m2": 0.25, "rough_electron_barriers_at_the_semiconductors_upper_and_lower_faces_from_the_field_in_its_middle_eV": [0.62, 0.72], "k_mesh": [6, 4, 1], "largest_force_eV_per_angstrom": 0.098, "relaxation_settled": true, "thickest_mixed_layer_angstrom": 0.2, "contact_atoms": 39, "contact_atoms_over_3.6_angstrom_from_the_semiconductors": 26, "structure_from_the_learned_potential": {"lattice_angstrom": [[0.0, 5.667, 0.0], [-8.029, 0.0, 0.0], [-0.478, 1.415, 43.524]], "species": ["Ge", "Ge", "Zr", "Zr", "Zr", "Zr", "As", "Ge", "Zr", "Zr", "As", "As", "As", "Ga", "Ga", "Al", "Al", "As", "As", "Ga", "As", "Ga", "As", "Al", "Al", "As", "As", "Ga", "As", "Ga", "As", "Al", "Al", "As", "As", "Ga", "As", "Ga", "As", "Al", "Al", "As", "As", "Ga", "As", "Ga", "As", "As", "As", "Al", "Al", "Ga", "As", "Ga", "As", "Al", "Al", "As", "As", "As", "As", "Ga", "Zr", "Zr", "Zr", "Zr", "Ge", "Ge", "Zr", "Zr", "Zr", "Zr", "Zr", "Zr", "Ge", "Ge", "Ge", "Ge", "Zr", "Zr", "Zr", "Zr", "Zr", "Zr", "Ge", "Ge", "Zr", "Zr", "Zr", "Zr", "Ge", "Ge"], "cartesian_positions_angstrom": [[-2.166, 2.894, -15.19], [-5.295, 5.762, -15.179], [-7.74, 4.328, -14.869], [-7.729, 1.506, -14.801], [-2.716, 5.771, -14.24], [-4.762, 2.903, -14.208], [-0.624, 5.654, -12.586], [-6.862, 2.971, -12.49], [-1.608, 2.849, -12.474], [-5.904, 5.784, -12.436], [-3.732, 4.336, -12.033], [-5.969, 1.48, -10.122], [-2.0, 1.594, -10.034], [-0.05, 5.803, -9.985], [-3.909, 5.719, -9.938], [-6.022, 2.828, -8.047], [-2.005, 2.854, -7.989], [-8.022, 4.24, -8.081], [-4.017, 4.233, -8.007], [-4.015, 0.0, -6.022], [-6.022, 1.422, -6.022], [0.0, 0.0, -6.022], [-2.007, 1.422, -6.022], [-6.022, 2.833, -4.015], [-2.007, 2.833, -4.015], [-4.015, 4.245, -4.015], [0.0, 4.245, -4.015], [-4.015, 0.0, -2.007], [-6.022, 1.422, -2.007], [0.0, 0.0, -2.007], [-2.007, 1.422, -2.007], [-6.022, 2.833, 0.0], [-2.007, 2.833, 0.0], [-4.015, 4.245, 0.0], [0.0, 4.245, 0.0], [-4.015, 0.0, 2.007], [-6.022, 1.422, 2.007], [0.0, 0.0, 2.007], [-2.007, 1.422, 2.007], [-6.022, 2.833, 4.015], [-2.007, 2.833, 4.015], [-4.015, 4.245, 4.015], [0.0, 4.245, 4.015], [-4.015, 0.0, 6.022], [-6.022, 1.422, 6.022], [0.0, 0.0, 6.022], [-2.007, 1.422, 6.022], [-8.026, 4.235, 8.045], [-4.026, 4.257, 8.085], [-2.019, 2.851, 7.976], [-6.018, 2.829, 8.038], [-0.004, 5.672, 10.04], [-2.004, 1.425, 9.941], [-4.029, 5.701, 10.113], [-6.038, 1.417, 10.079], [-2.034, 3.008, 11.789], [-6.054, 2.788, 12.093], [-7.982, 4.329, 12.153], [-4.1, 4.289, 12.189], [-2.199, 1.27, 13.39], [-5.907, 1.48, 14.294], [-2.794, 4.379, 14.424], [-0.331, 2.894, 14.598], [-0.268, 5.707, 14.661], [-5.412, 4.349, 15.014], [-3.473, 1.502, 15.616], [-7.382, 4.304, 16.954], [-1.154, 1.505, 17.027], [-2.272, 4.329, 17.035], [-6.354, 1.508, 17.048], [-3.202, 1.496, 18.871], [-5.243, 4.318, 18.723], [-0.207, 5.741, 19.347], [-0.205, 2.91, 19.357], [-2.675, 4.329, 19.753], [-5.789, 1.488, 19.746], [-1.754, 1.493, 21.333], [-6.669, 4.329, 21.294], [-4.227, 2.91, 21.705], [-4.224, 5.744, 21.707], [-7.212, 1.49, 22.262], [-1.227, 4.327, 22.249], [-2.233, 1.493, 24.047], [-6.197, 4.323, 24.034], [-5.112, 1.491, 24.045], [-3.321, 4.33, 24.042], [-7.21, 1.496, 25.821], [-1.222, 4.319, 25.816], [-4.214, 5.745, 26.391], [-4.215, 2.912, 26.371], [-6.662, 4.324, 26.765], [-1.767, 1.499, 26.771]]}, "structure_relaxed_in_r2scan": {"lattice_angstrom": [[0.0, 5.667, 0.0], [-8.029, 0.0, 0.0], [-0.461, 1.41, 43.488]], "species": ["Ge", "Ge", "Zr", "Zr", "Zr", "Zr", "As", "Ge", "Zr", "Zr", "As", "As", "As", "Ga", "Ga", "Al", "Al", "As", "As", "Ga", "As", "Ga", "As", "Al", "Al", "As", "As", "Ga", "As", "Ga", "As", "Al", "Al", "As", "As", "Ga", "As", "Ga", "As", "Al", "Al", "As", "As", "Ga", "As", "Ga", "As", "As", "As", "Al", "Al", "Ga", "As", "Ga", "As", "Al", "Al", "As", "As", "As", "As", "Ga", "Zr", "Zr", "Zr", "Zr", "Ge", "Ge", "Zr", "Zr", "Zr", "Zr", "Zr", "Zr", "Ge", "Ge", "Ge", "Ge", "Zr", "Zr", "Zr", "Zr", "Zr", "Zr", "Ge", "Ge", "Zr", "Zr", "Zr", "Zr", "Ge", "Ge"], "cartesian_positions_angstrom": [[-2.188, 2.882, -15.186], [-5.319, 5.77, -15.184], [-7.763, 4.335, -14.872], [-7.744, 1.505, -14.788], [-2.762, 5.791, -14.19], [-4.764, 2.856, -14.154], [-0.614, 5.626, -12.598], [-6.94, 3.024, -12.479], [-1.651, 2.819, -12.471], [-5.885, 5.769, -12.432], [-3.756, 4.294, -11.991], [-5.951, 1.494, -10.127], [-1.997, 1.57, -10.025], [-0.021, 5.804, -10.006], [-3.908, 5.724, -9.942], [-6.014, 2.834, -8.05], [-1.99, 2.862, -7.997], [-8.01, 4.258, -8.07], [-4.005, 4.24, -8.002], [-4.015, 0.0, -6.022], [-6.022, 1.422, -6.022], [0.0, 0.0, -6.022], [-2.007, 1.422, -6.022], [-6.022, 2.833, -4.015], [-2.007, 2.833, -4.015], [-4.015, 4.245, -4.015], [0.0, 4.245, -4.015], [-4.015, 0.0, -2.007], [-6.022, 1.422, -2.007], [0.0, 0.0, -2.007], [-2.007, 1.422, -2.007], [-6.022, 2.833, 0.0], [-2.007, 2.833, 0.0], [-4.015, 4.245, 0.0], [0.0, 4.245, 0.0], [-4.015, 0.0, 2.007], [-6.022, 1.422, 2.007], [0.0, 0.0, 2.007], [-2.007, 1.422, 2.007], [-6.022, 2.833, 4.015], [-2.007, 2.833, 4.015], [-4.015, 4.245, 4.015], [0.0, 4.245, 4.015], [-4.015, 0.0, 6.022], [-6.022, 1.422, 6.022], [0.0, 0.0, 6.022], [-2.007, 1.422, 6.022], [-8.024, 4.238, 8.035], [-4.019, 4.267, 8.075], [-2.017, 2.849, 7.985], [-6.012, 2.836, 8.043], [-0.002, 5.666, 10.034], [-1.999, 1.424, 9.949], [-4.028, 5.7, 10.117], [-6.036, 1.411, 10.06], [-2.009, 3.022, 11.81], [-6.032, 2.759, 12.1], [-7.932, 4.31, 12.142], [-4.097, 4.292, 12.181], [-2.203, 1.258, 13.381], [-5.905, 1.493, 14.328], [-2.802, 4.379, 14.434], [-0.355, 2.884, 14.642], [-0.276, 5.711, 14.648], [-5.465, 4.353, 14.936], [-3.484, 1.528, 15.632], [-7.425, 4.323, 16.978], [-1.139, 1.509, 17.028], [-2.308, 4.341, 17.078], [-6.344, 1.511, 17.068], [-3.213, 1.502, 18.861], [-5.242, 4.331, 18.705], [-0.203, 5.751, 19.348], [-0.196, 2.916, 19.358], [-2.669, 4.334, 19.786], [-5.801, 1.494, 19.77], [-1.754, 1.5, 21.319], [-6.657, 4.339, 21.281], [-4.231, 2.913, 21.701], [-4.226, 5.752, 21.703], [-7.216, 1.502, 22.294], [-1.219, 4.336, 22.268], [-2.224, 1.494, 24.032], [-6.207, 4.334, 24.022], [-5.085, 1.495, 24.039], [-3.342, 4.332, 24.034], [-7.217, 1.502, 25.774], [-1.214, 4.312, 25.785], [-4.22, 5.743, 26.386], [-4.21, 2.91, 26.374], [-6.65, 4.302, 26.756], [-1.774, 1.499, 26.761]]}}], "notes_on_the_results": {"notes": ["in cell 1 the two interfaces together are rich in the semiconductor's anions, as the search could choose among a face's endings and add atoms; a real contact with fewer to draw on could have another barrier", "the search could add or remove atoms at the chemical potentials given, as if from a reservoir, and the interface energy includes what that gained; had the two crystals been their only source, with pure elements left over or the alloy's proportions shifted, the same cells would give 1.03 J/m², or less if those elements reacted in turn"]}, "run_times": ["structure search with the learned potential PET-MAD (92 atoms): 554 s on 16 vCPUs (AMD EPYC).", "r²SCAN relaxation in our DFT code (92 atoms): 72 s on 16 vCPUs (AMD EPYC).", "r²SCAN single point in our DFT code (92 atoms): 640 s on 16 vCPUs (Intel Xeon)."]}